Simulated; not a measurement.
{"formula": "Ba2Au3Bi5", "space_group": "Ibam", "property": "Mössbauer parameters", "of": {"nucleus": "197Au"}, "method": {"name": "r²SCAN+rVV10", "program": "dft", "known_error": "Those of linear gold(I) were 11 to 38% too small, and those of square-planar gold(III) up to 1.9 mm/s off, most of all where the measured one is near zero."}, "notes": ["Spin–orbit coupling is left out, which can move the gradients at and beside Au and Bi. In our tests it moved some heavy elements' by next to nothing, and Bi's in Bi₂Se₃ by over half.", "The line was fitted to shifts from −1.47 to +2.45 mm/s, so one outside that range may be further off."], "caution": "Some of these results are doubtful; see the notes after them.", "structure": {"cell": {"a": 10.676, "b": 15.816, "c": 7.288}, "sites": [["Ba", "8j", 0.2376, 0.1172, 0], ["Au", "4a", 0, 0, 0.25], ["Au", "8j", 0.1231, 0.3858, 0], ["Bi", "4b", 0.5, 0, 0.25], ["Bi", "8g", 0, 0.2695, 0.25], ["Bi", "8j", 0.1162, 0.8848, 0]], "relaxed_in": "r²SCAN+rVV10", "starting_structure": "a calculated one from the Alexandria database"}, "values": {"sites": {"Au1": {"isomer_shift_mm_per_s": null, "quadrupole_splitting_mm_per_s": -0.34, "Vzz_1e21_V_per_m2": -3.12, "asymmetry": 0.44, "Vzz_axis": "along b"}, "Au2": {"isomer_shift_mm_per_s": null, "quadrupole_splitting_mm_per_s": -0.74, "Vzz_1e21_V_per_m2": -6.95, "asymmetry": 0.06, "Vzz_axis": "towards a neighbouring Bi"}}}, "ground_state": {"method": "r²SCAN+rVV10", "program": "dft", "energy_above_hull_meV_per_atom": 74, "magnetic_order": "none"}, "notes_on_the_results": {"notes": ["The parameters are for atoms at rest. Velocities are for the γ ray of 77.3 keV. The splitting has the sign of eQVzz, for the ground level's tabulated quadrupole moment Q of +547 mb (Stone, IAEA, INDC(NDS)-0833, 2021). A site's number counts its element's sites in the structure's order.", "At Au1 the isomer shift comes out as +3.61 mm/s.", "At Au1, a coarser mesh of k-points changes the quadrupole splitting by 0.02 mm/s.", "At Au2 the isomer shift comes out as +2.27 mm/s.", "At Au2, a coarser mesh of k-points changes the quadrupole splitting by 0.04 mm/s.", "By Löwdin's projections in the DFT code, Au1's d orbitals hold 9.70 electrons, and dxy + dx²−y² − (dxz + dyz)/2 − dz² is +0.01, with z along the axis of Vzz; Au2's d orbitals hold 9.67 electrons, and dxy + dx²−y² − (dxz + dyz)/2 − dz² is −0.01, with z along the axis of Vzz. These counts move charge from anions to cations, so they compare only between sites with like neighbours, and to about 0.03 electron. A positive imbalance makes Vzz more positive, but uneven p orbitals, which aren't counted, often outweigh it.", "The isomer shift is against a source in Pt, from the density at the nucleus by a straight line that is fitted to the measured shifts of 12 sites. It misses those by nearly a fifth of their range, so the shift isn't given as a value."]}, "run_times": {"this_property": ["r²SCAN+rVV10 single point with electric field gradients (20 atoms, 288 k-points): 2.0 min on 4 vCPUs (Intel Xeon).", "r²SCAN+rVV10 single point with electric field gradients on a coarser k-mesh as a check (20 atoms, 160 k-points): 4.2 min on 4 vCPUs (Intel Xeon).", "r²SCAN+rVV10 single point (20 atoms, 160 k-points): 38 s on 16 vCPUs (Intel Xeon).", "Together these used 35 vCPU-minutes."]}}